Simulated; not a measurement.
{"formula": "Ca3F7", "space_group": "C2/m", "property": "refractive index and optical absorption", "method": {"name": "r²SCAN by independent particles, moved to HSE06's gap, without excitons, local fields, phonons or spin–orbit coupling", "program": "dft", "known_error": "We have no test on magnets, and in our tests on 54 other crystals with direct gaps over 1.2 eV, it missed the refractive index measured below the gap by 3% on average."}, "notes": ["In a magnet one shift for all transitions is crude, and those within an ion's own shell, which colour many such crystals, are missing.", "The onsets share the error of HSE06's gap. We have no test on such magnets, and in our tests on 44 magnetic insulators of 3d metals HSE06 missed the measured gap by 0.7 eV on average.", "Coordinates of k are in the reciprocal axes of the conventional cell.", "The remaining notes are on the crystal's structure and ground state.", "Where the moments lie on non-metals, the gap in r²SCAN can be far narrower than a hybrid functional's.", "r²SCAN can choose the wrong magnetic order, or give one to a crystal that really has none."], "caution": "The crystal's structure or ground state is in some doubt; see the notes after the results.", "values": {"refractive_index_at_long_wavelengths": 1.62, "electronic_permittivity": 2.65, "refractive_index_at_589_nm": 1.69, "refractive_index_at_589_nm_by_polarisation": {"at 27° from c": 1.48, "along b": 1.5, "at 31° from a": 2.1}, "birefringence_at_long_wavelengths": 0.437, "birefringence_at_589_nm": 0.626, "abbe_number": 8.1, "onset_of_direct_absorption_at_1_per_μm_eV": 3.21, "onset_above_band_gap_eV": 0.06, "onset_of_direct_absorption_at_10_per_μm_eV": 3.24, "direct_absorption_at_589_nm_per_μm": 0, "efficiency_of_an_ideal_solar_cell_0.5_μm_thick_by_direct_absorption_percent": 2.7}, "structure": {"cell": {"a": 6.686, "b": 3.834, "c": 9.963, "beta": 94.35}, "sites": [["Ca", "2a", 0, 0, 0], ["Ca", "4i", 0.3668, 0, 0.3184], ["F", "2c", 0, 0, 0.5], ["F", "4i", 0.0279, 0, 0.234], ["F", "4i", 0.2883, 0, 0.6073], ["F", "4i", 0.3423, 0, 0.081]], "relaxed_in": "r²SCAN", "starting_structure": "a calculated one from the Alexandria database"}, "ground_state": {"method": "r²SCAN", "program": "dft", "energy_above_hull_meV_per_atom": 70, "magnetic_order": "ferromagnetic", "kind_of_order_is_decided_in_this_method": false}, "notes_on_the_results": {"notes": ["Every transition is moved up by 1.52 eV, which makes the least direct gap 3.21 eV, as in HSE06. The band gap in HSE06 is 3.15 eV, and without phonons nothing is absorbed between the two.", "The transition across r²SCAN's least direct gap, at a point near k = (0.33, 0.53, −0.06), is weak: its Kane energy 2|p|²/m is 0.12 eV, as a mean over polarisations. No transition at that point up to 3.0 eV higher has a mean Kane energy of 1 eV. But absorption is strong just above that gap, so the transition across the least direct gap doesn't describe the edge.", "The polarisations' onsets lie close together: their spread, from where one reaches 1 per μm to where all do, is 0.04 eV.", "Up to 10 eV, the mean ε₂, smoothed by 0.1 eV, has peaks of 3.7 at 3.4 eV and 0.71 at 4.7 eV.", "The mean indices, the absorption, its onsets and the efficiency are from n and k averaged over the three principal polarisations, whose permittivities are the eigenvalues of the complex tensor. The electronic permittivity is the mean of those eigenvalues in the static limit, and so needn't be the mean index squared.", "Sunlight (AM1.5G) offers 1.2 mA/cm² above the band gap of 3.15 eV, of which a film 500 nm thick on a mirror, with no reflection at its front, absorbs 1.0 by direct transitions. With only the radiative loss of a perfect absorber with that gap, a film's efficiency would be 2.7%.", "The remaining notes are on the crystal's structure and ground state.", "The magnetic order is undecided, since the lowest states are too close to rank with confidence."]}, "run_times": {"this_property": ["HSE06 single point with band energies (10 atoms, 72 k-points, bands at 9 k-points, spin-polarised): 28 s on 16 vCPUs (AMD EPYC).", "r²SCAN single point with independent-particle optics (10 atoms, 384 k-points, 96-point k-mesh for the optics, 84 bands, k·p interpolation between the k-points, spin-polarised): 21 s on 16 vCPUs (AMD EPYC).", "r²SCAN single point with independent-particle optics (10 atoms, 384 k-points, 1 k-point for the optics, 30 empty bands, spin-polarised): 25 s on 16 vCPUs (AMD EPYC).", "Together these used 20 vCPU-minutes."]}}